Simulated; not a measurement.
{"formula": "Y(SO4)(OH)", "space_group": "P2_1/c", "property": "band gap", "method": {"name": "HSE06, without phonons or spin–orbit coupling, but for the values that name the coupling", "program": "dft"}, "notes": ["Coordinates of k are in the reciprocal axes of the conventional cell."], "values": {"band_gap_eV": 7.56, "gap_type": "direct", "valence_top_at": "Γ", "conduction_bottom_at": "Γ", "least_direct_gap_eV": 7.56, "band_gap_with_spin_orbit_eV": 7.56}, "structure": {"cell": {"a": 7.966, "b": 10.943, "c": 10.993, "beta": 132.37}, "sites": [["Y", "4e", 0.2118, 0.0622, 0.3726], ["Y", "4e", 0.2787, 0.575, 0.5904], ["H", "4e", 0.0446, 0.1189, 0.8803], ["H", "4e", 0.4493, 0.5873, 0.1427], ["S", "4e", 0.1339, 0.1704, 0.6349], ["S", "4e", 0.4104, 0.6914, 0.3666], ["O", "4e", 0.0298, 0.5446, 0.6301], ["O", "4e", 0.0484, 0.5948, 0.902], ["O", "4e", 0.0977, 0.2004, 0.1576], ["O", "4e", 0.1243, 0.171, 0.4966], ["O", "4e", 0.2318, 0.6278, 0.3513], ["O", "4e", 0.3186, 0.7389, 0.2059], ["O", "4e", 0.3546, 0.1248, 0.7833], ["O", "4e", 0.4057, 0.1052, 0.072], ["O", "4e", 0.4857, 0.0124, 0.3572], ["O", "4e", 0.4956, 0.7059, 0.9815]], "relaxed_in": "r²SCAN", "starting_structure": "a measured one from the Crystallography Open Database"}, "ground_state": {"method": "r²SCAN", "program": "dft", "energy_above_hull_meV_per_atom": 0, "band_gap_eV": 6.27, "magnetic_order": "none"}, "notes_on_the_results": {"notes": ["The conduction bands are as low at the zone-boundary point k = (0.5, 0, 0), to within 0.01 eV.", "Spin–orbit coupling doesn't change the gap in r²SCAN on this structure, and so is taken not to change HSE06's."], "on_the_method": {"known_error": "In our tests on 19 crystals other than halides to which it gave over 6 eV, HSE06 missed the measured gap, mostly an edge of absorption, by 0.65 eV on average, and was usually too narrow."}}, "run_times": {"this_property": ["HSE06 single point with band energies (64 atoms, 8 k-points, bands at 4 k-points): 33 s on 32 vCPUs (AMD EPYC).", "r²SCAN+SOC single point with band energies (64 atoms, 16 k-points, with a search for the band edges over many further k-points): 56 s on 16 vCPUs (AMD EPYC).", "Together these used 33 vCPU-minutes.", "Of these, the runs added for a study of the band edges with spin–orbit coupling (methods run: r²SCAN+SOC) used 15 vCPU-minutes.", "A calculation may also rest on runs that weren't added for it."]}}